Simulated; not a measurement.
{"formula": "GaI", "space_group": "I4/mmm", "property": "effective masses", "method": {"name": "r²SCAN+rVV10 without spin–orbit coupling or phonons, as the bare bands' conductivity masses, averaged over each edge's carriers at 300 K", "program": "The DFT code and BoltzTraP2 26.3.1", "known_error": "In our tests against HSE06 with spin–orbit coupling, r²SCAN's mean masses were 8% off for the electrons of 12 semiconductors and 13% off for the holes of nine, which were mostly too light."}, "notes": ["A carrier's mass is the harmonic mean over directions.", "The distance to the next band is the least at one k-point, among the states within 0.1 eV of the edge.", "Spin–orbit coupling on its heavy atoms can change the masses markedly.", "Coordinates of k are in the reciprocal axes of the conventional cell."], "caution": "The crystal's structure or ground state is in some doubt; see the notes after the results.", "structure": {"cell": {"a": 4.56, "c": 13.238}, "sites": [["Ga", "4e", 0, 0, 0.1232], ["I", "4e", 0, 0, 0.3498]], "relaxed_in": "r²SCAN+rVV10", "starting_structure": "a calculated one, made by putting other elements into a structure from the Materials Project or the Crystallography Open Database and relaxing it with the learned potential PET-OMat"}, "values": {"electron_mass_mₑ": 0.31, "electron_masses_by_direction_mₑ": {"in the ab plane": 1.6, "along c": 0.12}, "electron_density_of_states_mass_mₑ": 0.69, "effective_density_of_conduction_states_at_300_K_per_cm3": 1.4e+19, "conduction_bottom_at": "zone-boundary point k = (0, 0, 1)", "distance_to_the_next_conduction_band_eV": 2.66, "hole_mass_mₑ": 0.37, "hole_masses_by_direction_mₑ": {"in the ab plane": 0.3, "along c": 0.65}, "hole_density_of_states_mass_mₑ": 0.94, "effective_density_of_valence_states_at_300_K_per_cm3": 2.3e+19, "valence_top_at": "near k = (0.55, 0, 0)", "distance_to_the_next_valence_band_eV": 1.01}, "ground_state": {"method": "r²SCAN+rVV10", "program": "dft", "energy_above_hull_meV_per_atom": 125, "magnetic_order": "none"}, "notes_on_the_results": {"notes": ["The remaining notes are on the crystal's structure and ground state.", "The crystal's strongest bonds, judged by their lengths, formed layers before its relaxation, and now form a three-dimensional network.", "Another structure of this formula, one built by analogy with a form of InI, in space group Cmcm, lies 48 meV per atom below the crystal.", "At its size, the gap in r²SCAN+rVV10 is typically 20 to 40% too narrow, by our tests, and can be under half the real one."]}, "run_times": {"this_property": ["r²SCAN+rVV10 single point with band energies, 5 runs (4 atoms, 75 k-points): from 5 s (bands at 1 k-point) to 13 s (bands at 259 k-points) on 4 vCPUs (Intel Xeon), summing to 52 s.", "r²SCAN+rVV10 single point with band energies, 2 runs (4 atoms, 75 k-points, bands at 320 k-points): 6 to 8 s each on 16 vCPUs (Intel Xeon).", "BoltzTraP2, band interpolation and Boltzmann transport (4 atoms, 2 bands, 723 irreducible k-points): 20 s on 4 vCPUs (AMD EPYC).", "Together these used 8.5 vCPU-minutes."]}}